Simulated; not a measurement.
{"title": "On bare rutile SnO₂(110), Hacnac hands one acnac to one Sn atom, while the rest of it bonds to an O atom", "sort": "barrier of a ligand's transfer to an oxide", "process": "A model of a step in thermal atomic layer etching. Materials and reagents are varied systematically, so this pair needn't be a known or workable etch.", "equation": "O* + Hacnac → O–H* + acnac*", "notation": "A star marks what is bound to the surface. Each gas is the one written molecule, though some would condense or form dimers, as those of Al and Ga do strongly. acnac is 4-iminopent-2-en-2-olate.", "surface": "bare rutile SnO₂(110). The reacting atom is one of the top Sn atoms, chosen for its low coordination. It starts with 5 O as neighbours. Only paths that hand the ligand to that atom were searched.", "series": [{"series": "On oxides, Hacnac hands one acnac to a metal atom, while the rest of it bonds to an O atom", "what_changes": "the surface", "here": "bare rutile SnO₂(110)"}, {"series": "On the (110) face of a rutile dioxide, Hacnac hands one acnac to a metal atom, while the rest of it bonds to an O atom", "what_changes": "the compound", "here": "SnO₂"}, {"series": "On bare rutile SnO₂(110), HL hands one L to one Sn atom, while the rest of it bonds to an O atom", "what_changes": "the ligand L", "here": "acnac"}], "method": {"slab": "The slab was cut from the bulk crystal, with 4 trilayers, of which the lowest 2 are held. Its back is bare and relaxed. For this record DFT relaxed all but the 72 held atoms of the slab's 144 (Sn₄₈O₉₆), in a periodic cell of 11.71 by 11.71 Å at 70° (1.29 nm²) that is 32.5 Å high.", "dft": "Plane-wave PAW DFT, with a cutoff of 540 eV (around which the plane waves fade out), the Γ point alone, Gaussian smearing of 0.02 eV and a dipole correction. Each gas is one molecule in a box, at the same cutoff. Structures were converged on r²SCAN+rVV10's own forces, to 0.03 eV/Å unless a doubt says otherwise, by our optimiser, in which a learned potential only chooses the next point. Each energy is then a single point with a search for lower electronic states, magnetic ones included. The values in HSE06-D3(BJ), rev-vdW-DF2 and RPBE are such single points on r²SCAN+rVV10's structures, and not those methods' own minima or saddles. RPBE has no dispersion term, so can put a state that dispersion binds, as it does a large adsorbed molecule, far too high.", "search": "Paths were searched with the potential PET-MAD (PET-MAD-S 1.6, learned from r²SCAN without spin), with D3(BJ) added. From 16 choices of reacting atoms it relaxed 204 poses with the bonds half made, tried to climb from 32 of them to saddles, and drove the bonds from 20 other starts, and found 43 paths, repeats included. The choices were of these sorts: H goes to a bridging O that isn't bonded to that Sn atom; H goes to a bridging O of the same Sn atom. 5 of the lowest paths were then tried in DFT. The record gives one that runs downhill from the gas if there is one, and otherwise the lowest, preferring those without side reactions. Each saddle has a negative curvature in DFT, and was followed down on both sides. A lower path, or another reaction altogether, may exist. Any barrier between the gas and the path's start wasn't searched for in DFT.", "zero_point_terms": "They are harmonic, from the vibrations of 13 atoms at and around the reacting bonds, with all the others held. None is given for a value whose free molecule isn't wholly among those atoms.", "warnings": "The optimiser's points go through the program's interface for dynamics, which can warn of a trajectory's energy whenever the search jumps to an unrelated structure. A real change of electronic state at a given structure shows against its single point, and is then listed as a doubt."}, "known_errors": ["This sort of step hasn't been checked against measurements on surfaces.", "A search with twice the effort and another seed led DFT to a highest saddle or a product over 0.1 eV lower in 8 of 28 repeated cases (by up to 1.19 eV), and to another sort of outcome in 3. On bare oxides alone, it found a lower one in 4 of 7. A finer k-mesh changed 14 cases' energies by 0.003 eV on average (0.4% of their mean size), and by at most 0.01.", "Molecules and crystals passed our check of the changes between like cases, against measured or tabulated enthalpies, which include the vibrations that these energies lack. r²SCAN+rVV10's mean errors, with their shares of the enthalpies' mean size, were 0.17 eV (5%) for 19 sublimations of halides, 0.10 eV (9%) for 13 gaseous dimers and adducts, 0.31 eV (33%) for 9 gas reactions that each exchange two to four F for Cl (half of it from InF₃ alone) and 0.33 eV (35%) for 4 reactions that form gaseous acetylacetonates. In the first two groups its values mostly lie above the enthalpies. On r²SCAN+rVV10's structures the four shares were 4, 8, 50 and 52% in HSE06-D3(BJ); 11, 10, 39 and 46% in rev-vdW-DF2; 43, 42, 41 and 53% in RPBE; 4, 5, 35 and 24% in ωB97M-V.", "Energies are electronic ones, extrapolated to no smearing, with no zero-point, thermal or entropy terms and no spin–orbit coupling. They hold for this slab and coverage, and the slab's size wasn't varied for this case."], "doubts": ["Binding on this face changes with the number of layers. On the bare slab, split water is bound about 0.1 eV (6%) more weakly than with five or six."], "reacting_bonds": {"site_and_mechanism": "H goes to a bridging O that isn't bonded to that Sn atom", "bonds_to_form": ["N152–Sn116", "H145–O143"], "bonds_to_break": ["H145–N152"]}, "outcome": "One saddle was found on the path.", "values": [{"quantity": "barrier", "definition": "The energy of the saddle less that of the path's start.", "eV": {"r²SCAN+rVV10": 0.28, "HSE06-D3(BJ)": 0.26, "rev-vdW-DF2": 0.24, "RPBE": 0.23}, "agreement": "The slab's 3 methods with dispersion span 0.04 eV, or 14% of r²SCAN+rVV10's value.", "zero_point_term_to_add_eV": {"r²SCAN+rVV10": -0.12}}, {"quantity": "saddle's energy from the gas", "definition": "The energy of the saddle less that of the reactants apart. It's negative where the saddle lies below the gas's level.", "eV": {"r²SCAN+rVV10": -2.5, "HSE06-D3(BJ)": -2.42, "rev-vdW-DF2": -2.02, "RPBE": -0.41}, "agreement": "The slab's 3 methods with dispersion agree on the sign, and span 0.48 eV, or 19% of r²SCAN+rVV10's value. RPBE, without dispersion, has the same sign as r²SCAN+rVV10."}, {"quantity": "reverse barrier", "definition": "The energy of the saddle less that of the path's end.", "eV": {"r²SCAN+rVV10": 0.53, "HSE06-D3(BJ)": 0.59, "rev-vdW-DF2": 0.39, "RPBE": 0.4}, "agreement": "The slab's 3 methods with dispersion span 0.20 eV, or 38% of r²SCAN+rVV10's value.", "zero_point_term_to_add_eV": {"r²SCAN+rVV10": -0.1}}, {"quantity": "adsorption energy", "definition": "The energy of the path's start less that of the reactants apart. It's negative where the gas binds, before it reacts. Only places near the reacting sites were searched.", "eV": {"r²SCAN+rVV10": -2.78, "HSE06-D3(BJ)": -2.68, "rev-vdW-DF2": -2.26, "RPBE": -0.64}, "agreement": "The slab's 3 methods with dispersion agree on the sign, and span 0.52 eV, or 19% of r²SCAN+rVV10's value. RPBE, without dispersion, has the same sign as r²SCAN+rVV10."}, {"quantity": "reaction energy", "definition": "The energy of the path's end less that of the reactants apart. It's negative where the step releases energy. The product is the minimum in which this path ends, and may not be the lowest.", "eV": {"r²SCAN+rVV10": -3.03, "HSE06-D3(BJ)": -3.01, "rev-vdW-DF2": -2.41, "RPBE": -0.81}, "agreement": "The slab's 3 methods with dispersion agree on the sign, and span 0.62 eV, or 20% of r²SCAN+rVV10's value. RPBE, without dispersion, has the same sign as r²SCAN+rVV10."}, {"quantity": "reaction energy once the surface has settled", "definition": "The same equation's energy, with the surface after in the lowest form that a separate search found for the ligand on that atom. It was relaxed by DFT, at a cutoff of 570 eV throughout, and no path to it was calculated. This record's doubts don't cover that form. The surface's own O may have changed sites or bonds in it.", "eV": {"r²SCAN+rVV10": -3.12, "rev-vdW-DF2": -2.51, "RPBE": -0.99, "HSE06-D3(BJ)": -3.1}, "agreement": "The slab's 3 methods with dispersion agree on the sign, and span 0.61 eV, or 20% of r²SCAN+rVV10's value. RPBE, without dispersion, has the same sign as r²SCAN+rVV10."}], "rate_constants": {"about": "log₁₀ of rates in s⁻¹ over one saddle at one site, by harmonic transition-state theory. Each takes its method's energies, and r²SCAN+rVV10's quantum vibrations of the atoms that the zero-point terms cover, with those under 50 cm⁻¹ raised to that. The spread is that of the methods with dispersion. It isn't the whole error, since tunnelling, other paths, anharmonic motion and the other atoms' entropy are left out. None is given where a barrier is too low for the theory, or from a molecule that the method binds by under 3kT. They haven't been checked against measurements, and aren't rates of growth or etching.", "tables": [{"of": "From the path's start over the saddle. The molecule can desorb instead, so this doesn't rank gases by how readily they react.", "rates": [{"celsius": 150, "log10_per_second": {"r²SCAN+rVV10": 10.7, "HSE06-D3(BJ)": 10.9, "rev-vdW-DF2": 11.2, "RPBE": 11.2}, "spread_in_decades": 0.5}, {"celsius": 250, "log10_per_second": {"r²SCAN+rVV10": 11.1, "HSE06-D3(BJ)": 11.3, "rev-vdW-DF2": 11.5, "RPBE": 11.5}, "spread_in_decades": 0.4}, {"celsius": 350, "log10_per_second": {"r²SCAN+rVV10": 11.3, "HSE06-D3(BJ)": 11.5, "rev-vdW-DF2": 11.7, "RPBE": 11.7}, "spread_in_decades": 0.4}]}, {"of": "Backwards from the path's end over the saddle.", "rates": [{"celsius": 150, "log10_per_second": {"r²SCAN+rVV10": 7.5, "HSE06-D3(BJ)": 6.8, "rev-vdW-DF2": 9.2, "RPBE": 9.1}, "spread_in_decades": 2.4}, {"celsius": 250, "log10_per_second": {"r²SCAN+rVV10": 8.5, "HSE06-D3(BJ)": 8.0, "rev-vdW-DF2": 9.8, "RPBE": 9.8}, "spread_in_decades": 1.8}, {"celsius": 350, "log10_per_second": {"r²SCAN+rVV10": 9.1, "HSE06-D3(BJ)": 8.7, "rev-vdW-DF2": 10.3, "RPBE": 10.2}, "spread_in_decades": 1.6}]}]}, "notes": ["In the potential, 1 of the 43 paths that were found reached the product with no saddle."], "states": {"about": "All of these are r²SCAN+rVV10's, unless a key names another method. An atom's number is its place in the cell, and a bonded neighbour is any atom within about 1.3 times the sum of the covalent radii, which at a saddle can be a mere contact. Energies count from the surface before the step, with any arriving gas far away. An imaginary wavenumber is from DFT's curvature along a direction that the optimiser's model gave, so its size is a lower limit. Stiff vibrations are the harmonic ones above 1300 cm⁻¹, of the atoms around the reacting bonds alone. A slab's gap and edges are those of the whole thin slab at its k-points, surface states and underside included, so they aren't the material's own. Where a molecule has no bound empty level, its LUMO is a state of its box. The dipole is the whole cell's, and is positive where its positive end is on top.", "in_order": [{"state": "the surface before the step", "is": "a minimum", "bonded_neighbours_Å": {"Sn116": "O104 1.98, O127 2.05, O128 2.05, O134 2.05, O133 2.05", "O143": "Sn124 1.98, Sn125 1.98"}, "bader_charges_e": {"Sn116": 2.53, "O143": -1.22}, "gap_eV": {"r²SCAN+rVV10": 1.44, "HSE06-D3(BJ)": 2.43}, "band_edges_from_the_vacuum_eV": {"r²SCAN+rVV10": {"highest_filled": -7.84, "lowest_empty": -6.4}, "HSE06-D3(BJ)": {"highest_filled": -8.65, "lowest_empty": -6.22}}, "dipole_e_Å": -0.02}, {"state": "the arriving gas", "is": "a molecule of C₅H₉NO", "lengths_Å": {"H145–N152": 1.02}, "stiff_vibrations_per_cm": [1371, 1424, 1586, 3351, 3684], "bonded_neighbours_Å": {"H145": "N152 1.02", "N152": "H160 1.00, H145 1.02, C150 1.34"}, "bader_charges_e": {"H145": 0.51, "N152": -1.27}, "homo_lumo_gap_eV": {"r²SCAN+rVV10": 3.9, "HSE06-D3(BJ)": 4.72}}, {"state": "the path's start", "is": "a minimum", "energy_eV": -2.78, "lengths_Å": {"N152–Sn116": 2.39, "H145–O143": 2.56, "H145–N152": 1.02}, "stiff_vibrations_per_cm": [1400, 1579, 3378, 3491], "bonded_neighbours_Å": {"Sn116": "O104 2.02, O134 2.04, O128 2.05, O133 2.07, O127 2.07, N152 2.39", "O143": "Sn124 2.00, Sn125 2.01", "H145": "N152 1.02", "N152": "H145 1.02, H160 1.02, C150 1.40, Sn116 2.39"}, "bader_charges_e": {"Sn116": 2.55, "O143": -1.26, "H145": 0.45, "N152": -1.22, "sum over the atoms from the gas": 0.18}, "gap_eV": {"r²SCAN+rVV10": 1.5, "HSE06-D3(BJ)": 2.49}, "dipole_e_Å": 1.1, "other_bonds_since_the_reactants": "Sn117–O146 formed"}, {"state": "the saddle", "is": "a saddle", "energy_eV": -2.5, "lengths_Å": {"N152–Sn116": 2.28, "H145–O143": 1.35, "H145–N152": 1.21}, "angles_deg": {"H145–N152–Sn116": 96, "N152–H145–O143": 155}, "imaginary_wavenumber_per_cm": 939, "stiff_vibrations_per_cm": [1301, 1374, 1515, 1752, 3320], "bonded_neighbours_Å": {"Sn116": "O104 2.03, O134 2.05, O127 2.08, O128 2.08, O133 2.08, N152 2.28", "O143": "Sn124 2.05, Sn125 2.07", "H145": "N152 1.21", "N152": "H160 1.02, H145 1.21, C150 1.37, Sn116 2.28"}, "bader_charges_e": {"Sn116": 2.54, "O143": -1.26, "H145": 0.56, "N152": -1.32, "sum over the atoms from the gas": 0.13}, "gap_eV": {"r²SCAN+rVV10": 1.5, "HSE06-D3(BJ)": 2.33}, "dipole_e_Å": 0.95, "other_bonds_since_the_reactants": "Sn117–O146 formed"}, {"state": "the path's end", "is": "a minimum", "energy_eV": -3.03, "lengths_Å": {"N152–Sn116": 2.16, "H145–O143": 0.97, "H145–N152": 2.31}, "stiff_vibrations_per_cm": [1417, 1499, 3377, 3685], "bonded_neighbours_Å": {"Sn116": "O134 2.06, O104 2.07, O133 2.07, O128 2.08, O127 2.09, N152 2.16", "O143": "H145 0.97, Sn124 2.12, Sn125 2.14", "H145": "O143 0.97", "N152": "H160 1.02, C150 1.34, Sn116 2.16"}, "bader_charges_e": {"Sn116": 2.55, "O143": -1.26, "H145": 0.61, "N152": -1.33, "sum over the atoms from the gas": 0.07}, "gap_eV": {"r²SCAN+rVV10": 0.95, "HSE06-D3(BJ)": 1.6}, "dipole_e_Å": 0.78, "other_bonds_since_the_reactants": "Sn117–O146 formed"}]}, "structures": {"about": "Positions in Å of the reacting groups and the atoms that hold them, with the vacuum along +z. The minima and saddles are r²SCAN+rVV10's. The slab is periodic in its plane, so two bonded atoms may be printed a cell apart.", "the path's start": "O104 12.38 4.56 15.36; Sn116 12.40 4.59 17.38; Sn117 15.03 6.42 17.41; Sn124 9.17 6.41 17.70; Sn125 11.80 8.24 17.67; O127 10.34 4.67 17.58; O128 12.99 6.56 17.41; O133 11.79 2.63 17.61; O134 14.43 4.46 17.47; O143 10.56 7.23 18.88; H145 11.49 5.11 19.96; O146 14.90 6.31 19.56; C147 15.33 5.45 20.39; C148 16.65 5.69 21.04; C149 14.53 4.36 20.82; C150 13.21 4.15 20.54; C151 12.44 3.00 21.08; N152 12.48 5.02 19.73; H153 16.51 6.47 21.79; H154 17.04 4.80 21.51; H155 17.37 6.06 20.31; H156 15.01 3.62 21.45; H157 11.65 3.36 21.75; H158 11.97 2.45 20.26; H159 13.09 2.32 21.62; H160 12.90 5.95 19.64", "the saddle": "O104 12.39 4.55 15.36; Sn116 12.37 4.63 17.39; Sn117 15.04 6.43 17.41; Sn124 9.14 6.40 17.66; Sn125 11.81 8.26 17.61; O127 10.30 4.69 17.46; O128 13.00 6.61 17.25; O133 11.77 2.66 17.65; O134 14.41 4.48 17.50; O143 10.62 7.12 18.87; H145 11.35 6.12 19.40; O146 14.87 6.39 19.55; C147 15.08 5.55 20.49; C148 16.40 5.59 21.17; C149 14.08 4.66 20.97; C150 12.77 4.59 20.52; C151 11.82 3.56 21.03; N152 12.33 5.43 19.53; H153 16.34 6.35 21.96; H154 16.65 4.64 21.63; H155 17.18 5.88 20.47; H156 14.38 3.97 21.75; H157 10.81 3.96 21.06; H158 11.83 2.71 20.33; H159 12.11 3.19 22.00; H160 13.07 6.12 19.38", "the path's end": "O104 12.38 4.56 15.41; Sn116 12.39 4.59 17.47; Sn117 15.04 6.42 17.46; Sn124 9.11 6.37 17.60; Sn125 11.86 8.28 17.56; O127 10.31 4.70 17.50; O128 12.98 6.59 17.36; O133 11.76 2.62 17.60; O134 14.45 4.46 17.43; O143 10.50 7.30 18.89; H145 10.90 6.70 19.54; O146 14.91 6.42 19.55; C147 15.23 5.63 20.53; C148 16.57 5.87 21.14; C149 14.39 4.65 21.03; C150 13.14 4.28 20.49; C151 12.47 3.04 20.96; N152 12.52 5.05 19.58; H153 16.60 6.90 21.51; H154 16.78 5.18 21.96; H155 17.35 5.77 20.39; H156 14.77 4.04 21.84; H157 11.56 2.84 20.39; H158 13.15 2.19 20.87; H159 12.21 3.15 22.01; H160 13.08 5.90 19.49"}, "run_times": ["search for a molecule's low forms with the learned potential OrbMol-v2 (16 atoms): 68 s on 8 vCPUs (Intel Xeon).", "search for the step's paths with the learned potential PET-MAD and D3(BJ) (160 atoms): 5,447 s on 16 vCPUs (AMD EPYC).", "r²SCAN+rVV10 relaxation, with the learned potential PET-MAD choosing the steps, 9 runs (144 to 160 atoms): 60 to 369 s each on 16 vCPUs (AMD EPYC, Intel Xeon).", "r²SCAN+rVV10 single point, with a search for lower electronic states, 12 runs (144 to 160 atoms): 75 to 361 s each on 16 vCPUs (AMD EPYC, Intel Xeon, Intel Xeon 6975P-C, Intel Xeon Platinum 8259CL).", "r²SCAN+rVV10 relaxation of a molecule in the DFT code, with the learned potential PET-MAD choosing the steps (16 atoms): 58 s on 8 vCPUs (AMD EPYC).", "r²SCAN+rVV10 single point of a molecule in the DFT code, with a search for lower electronic states, 2 runs (16 atoms): 53 to 67 s each on 8 vCPUs (AMD EPYC).", "r²SCAN+rVV10 search for saddles and their ends in the DFT code, with the learned potential PET-MAD choosing the steps (160 atoms): 3,522 s on 16 vCPUs (Intel Xeon).", "rev-vdW-DF2 single point of a molecule in the DFT code, with a search for lower electronic states, 2 runs (16 atoms): 33 to 46 s each on 8 vCPUs (AMD EPYC).", "RPBE single point of a molecule in the DFT code, with a search for lower electronic states, 2 runs (16 atoms): 18 to 22 s each on 8 vCPUs (AMD EPYC, Intel Xeon).", "HSE06-D3(BJ) single point of a molecule in the DFT code, with a search for lower electronic states (16 atoms): 154 s on 8 vCPUs (Intel Xeon).", "rev-vdW-DF2 single point, with a search for lower electronic states, 3 runs (144 to 160 atoms): 55 to 110 s each on 16 vCPUs (AMD EPYC, Intel Xeon 6975P-C).", "RPBE single point, with a search for lower electronic states, 3 runs (144 to 160 atoms): 49 to 174 s each on 16 vCPUs (AMD EPYC, Intel Xeon Platinum 8259CL).", "HSE06-D3(BJ) single point, with a search for lower electronic states (144 atoms): 15 s on one H100.", "rev-vdW-DF2 single points on 3 structures in the DFT code, with a search for lower electronic states (160 atoms): 329 s on 16 vCPUs (Intel Xeon).", "RPBE single points on 3 structures in the DFT code, with a search for lower electronic states (160 atoms): 210 s on 16 vCPUs (AMD EPYC).", "HSE06-D3(BJ) single points on 3 structures in the DFT code, with a search for lower electronic states (160 atoms): 60 s on one H100.", "r²SCAN+rVV10 force constants by finite differences in the DFT code, 4 runs (144 to 160 atoms): 760 to 1,433 s each on 16 vCPUs (AMD EPYC, AMD EPYC 9755, Intel Xeon).", "r²SCAN+rVV10 force constants by finite differences in the DFT code (16 atoms): 147 s on 8 vCPUs (AMD EPYC).", "search for low forms with the learned potential PET-MAD and D3(BJ), 4 runs (147 to 160 atoms): 1,395 to 3,445 s each on 16 vCPUs (AMD EPYC, Intel Xeon).", "search for low forms with the learned potential PET-MAD and D3(BJ) (144 atoms): 1,638 s on 32 vCPUs (Intel Xeon).", "HSE06-D3(BJ) single point, with a search for lower electronic states (144 atoms): 14 s on one H200.", "ωB97M-V single point, with a search for lower electronic states (144 atoms): 31 s on one H200.", "HSE06-D3(BJ) single point, with a search for lower electronic states (160 atoms): 839 s on 16 vCPUs (Intel Xeon 6975P-C).", "r²SCAN+rVV10 relaxation of a molecule in the DFT code, with the learned potential OrbMol-v2 choosing the steps (16 atoms): 30 s on 16 vCPUs (AMD EPYC).", "HSE06-D3(BJ) single point of a molecule in the DFT code, with a search for lower electronic states (16 atoms): 19 s on one H200.", "ωB97M-V single point of a molecule in the DFT code, with a search for lower electronic states (16 atoms): 20 s on one H200."]}